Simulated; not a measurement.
{"step": "As–As + H₂O → As–OH + H–As", "site": "one of the stack's own As–As bonds", "place": "1.2 Å into the In₀.₅Ga₀.₅As from interface 2, the lower As-terminated (001) face of In₀.₅Ga₀.₅As under Al₂O₃", "stack": "Al₂O₃ on As-terminated In₀.₅Ga₀.₅As(001)", "series": ["the reactions of one bond (at As7–As8, one of the stack's own As–As bonds) in a stack of Al₂O₃ on As-terminated In₀.₅Ga₀.₅As(001), by the reagent"], "model": "The clean cell has 247 atoms and is 11.8 × 11.7 Å in the plane. It repeats 20 Å of In₀.₅Ga₀.₅As and 12 Å of amorphous Al₂O₃, with no vacuum. The cell is a periodic stack of 20 Å of In₀.₅Ga₀.₅As(001), at its own r²SCAN lattice in the plane, and 12 Å of amorphous Al₂O₃, of about 3.2 g/cm³. The alloy is ordered, with In and Ga in alternate planes that are normal to the interface. The channel's two faces have 13 As–Al and 4 As–H bonds, and 4 As–As between their own atoms. The film has just enough oxygen to close every shell. The learned potentials NEP89 and PET-MAD melted the film and cooled it over about 110 ps, with restraints that kept the faces' chosen bonds, the layers and a small dipole, and kept it from crystallising. It was chosen from several such quenches for a clean gap and a weak field in the channel, in r²SCAN. r²SCAN made and undid 12 defects in it, to let it settle, and relaxed its atoms and its period. A real interface has many local structures, and this is only one model. Its faces' As was allowed to bond to the film's metal but not to O, which sets a large dipole. Seven As atoms there are threefold. In HSE06 the film's bands, and probably its defects' levels with them, lie 1.7 eV lower against the channel than on a cation-terminated (001) face, and the barrier for electrons is 1.1 eV in place of 2.8. Measured barriers are nearer the latter.", "method": "Plane-wave PAW DFT in our DFT code, with waves that fade out about a cutoff of 510 eV and end at 561, the one k-point (¼, ¼, ¼) and 0.01 eV of Gaussian smearing. A model of springs sketched routes for this step, with its possible partners and the sides from which they meet. A learned potential followed those, and proposed 3 routes. The meta-GGA r²SCAN took a single point at each one's top, and relaxed the ends of each, with all atoms free in a fixed lattice. It ran a climbing-image nudged elastic band of five inner images on 2 of them, and the one with about the lowest top is given, with a preference for the named bonds and for low ends. The screened hybrid HSE06 then relaxed that route's ends and band again. The values in the double range-separated hybrid HISS are single points on HSE06's structures. The values in r²SCAN+rVV10 and the GGA RPBE are single points on r²SCAN's structures. The periodic images of each stage's fitted dipole are removed by this study's own model of layered dielectrics. Every functional's start, top and end were solved with a search for lower electronic states. This is one step at one site of one model, and another mechanism can be lower. The energies have no vibrations, tunnelling or temperature.", "known_errors": "Against 10 measured activation energies of H₂'s reaction with dangling bonds and of the H's loss, with zero-point terms, HSE06 was 0.35 eV off on average (16% of their size). That missed our marks, but beat predicting no change between like cases. The others' mean misses were: HISS 0.36 eV (17%), r²SCAN 0.39 eV (18%). At the Si and Ge of a channel, its barriers counted from H₂ in the gas were on average 0.33 eV too low (21%), and its energies to free an H atom 0.48 eV too high (18%). Some of the measured barriers count from H₂ dissolved in the oxide, which could move that first error by 0.1 eV (6%) either way. Those are all in Si, SiGe, SiC or SiO₂, and no other material's, passivant's or step's energy was checked. In 162 cases drawn at random, a wider search from another seed found a top over 0.1 eV lower in r²SCAN for 11, by up to 1.05 eV (65% of its barrier). In 124 cases, VASP's r²SCAN barrier on the same structures differed by 0.01 eV on average (0.9%).", "notes": ["In HSE06 and r²SCAN the program warned that an end may lie above its minimum, which would make the barrier from it too low.", "In HSE06 the end lies under 0.03 eV below the top, and so is hardly a minimum.", "In HSE06 the path from the end has to climb at least 0.91 eV out of a well past the top, which is more than its barrier. So no rate is given that way.", "In HSE06 the path passes a well of at least 0.91 eV, so it is more than one step, and only one of its tops was climbed.", "In HSE06 the path dips at least 0.91 eV under its start on that side of the top, so the barrier from that dip is higher.", "In r²SCAN the program warned that the band's barrier is doubtful.", "In r²SCAN no point of the path is higher than its end, which stands for the top.", "In r²SCAN the path from the end has to climb at least 1.15 eV out of a well past the top, which is more than its barrier. So no rate is given that way.", "In r²SCAN the path passes a well of at least 1.15 eV, so it is more than one step, and only one of its tops was climbed.", "In r²SCAN the path dips at least 1.15 eV under its start on that side of the top, so the barrier from that dip is higher.", "The two paths differ in whether Al118–O183 changes, so some of the functionals' spread may come from that."], "conventions": "The reaction energy is the end's less the start's. Each is this route's own local minimum, with the reactants or the products side by side, and their lowest form can lie well under it. Atoms keep their numbers in the clean stack, but for added ones and the site's own H, which follow those, and z runs across the layers. Each near atom is given in one periodic image, so a bond may cross the cell's edge. An IAO charge is an atom's charge in our DFT code's intrinsic atomic orbitals.", "bonds_in_HSE06": {"broken": ["As7–As8", "O248–H250"], "formed": ["As7–H250", "As8–O248", "Al118–O183"]}, "barrier_eV": {"HSE06": 0.66, "HISS": 0.71, "r²SCAN": 0.58, "r²SCAN+rVV10": 0.58, "RPBE": 0.46}, "reverse_barrier_eV": {"HSE06": 0.01, "HISS": 0.05, "r²SCAN": 0.0, "r²SCAN+rVV10": 0.0, "RPBE": 0.0}, "reaction_energy_eV": {"HSE06": 0.65, "HISS": 0.67, "r²SCAN": 0.58, "r²SCAN+rVV10": 0.58, "RPBE": 0.46}, "eV over the neutral site alone and H₂O in the gas": {"start": {"HSE06": 0.03, "HISS": -0.04, "r²SCAN": -0.21, "r²SCAN+rVV10": -0.43, "RPBE": 0.68}, "top": {"HSE06": 0.7, "HISS": 0.67, "r²SCAN": 0.37, "r²SCAN+rVV10": 0.16, "RPBE": 1.14}, "end": {"HSE06": 0.68, "HISS": 0.62, "r²SCAN": 0.37, "r²SCAN+rVV10": 0.16, "RPBE": 1.14}}, "agreement_of_the_functionals": {"spread_of_the_barrier": "0.25 eV, or 38% of HSE06's barrier", "all_give_the_reaction_energy_one_sign": true}, "paths": {"HSE06": {"distance_along_it_angstrom": [0.0, 2.43, 3.37, 5.91, 8.51, 11.22, 11.73], "uncorrected_energy_eV": [0.0, -0.37, -0.02, -0.36, -0.91, 0.66, 0.65], "lengths_angstrom": {"As7–As8": [2.5, 2.47, 2.48, 3.99, 4.98, 4.1, 3.93], "As7–H250": [2.04, 1.53, 1.52, 1.54, 1.51, 1.51, 1.51], "As8–O248": [3.17, 3.7, 3.54, 4.9, 4.58, 2.03, 1.95], "Al118–O183": [2.71, 2.0, 2.02, 2.01, 1.99, 2.03, 2.02], "O248–H250": [0.98, 2.44, 2.17, 2.57, 3.6, 4.36, 4.35]}}, "r²SCAN": {"distance_along_it_angstrom": [0.0, 2.0, 3.67, 5.87, 8.5, 10.78, 13.17], "uncorrected_energy_eV": [0.0, -0.13, -0.03, -0.31, -0.98, -1.15, 0.58], "lengths_angstrom": {"As7–As8": [2.52, 2.48, 2.52, 2.58, 4.61, 5.07, 3.92], "As7–H250": [2.03, 1.52, 1.52, 1.52, 1.51, 1.51, 1.51], "As8–O248": [3.17, 3.74, 3.52, 3.92, 4.92, 3.83, 1.98], "O248–H250": [0.99, 1.99, 2.21, 2.49, 2.99, 3.95, 4.35]}}}, "hydrogen's_vibrations_in_r²SCAN": {"moving_atoms_with_all_others_held": ["H250"], "harmonic_modes_per_cm": {"start": [669, 1114, 3029], "top": [520, 657, 2184], "end": [520, 657, 2184]}, "zero_point_energy_to_add_eV": {"barrier": {"H": -0.09, "D": -0.064}, "reverse_barrier": {"H": 0.0, "D": 0.0}, "reaction_energy": {"H": -0.09, "D": -0.064}}}, "electrons_in_HSE06": {"gap of In₀.₅Ga₀.₅As, eV": 0.52, "start": {"iao_charges": {"O248": -0.67, "H249": 0.39, "H250": 0.34, "As7": -0.23, "As8": 0.11}}, "top": {"iao_charges": {"O248": -0.72, "H249": 0.39, "H250": -0.01, "As7": -0.12, "As8": 0.41}}, "end": {"iao_charges": {"O248": -0.7, "H249": 0.4, "H250": -0.01, "As7": -0.12, "As8": 0.43}}}, "ends_in_HSE06": {"start": [{"atom": "O248", "bonds_angstrom": {"H250": 0.982, "H249": 1.006, "Al233": 1.853}, "bond_angles_degrees": [106.3, 107.3, 124.4]}, {"atom": "H249", "bonds_angstrom": {"O248": 1.006}}, {"atom": "H250", "bonds_angstrom": {"O248": 0.982}}, {"atom": "As7", "bonds_angstrom": {"As8": 2.499, "Ga16": 2.57, "Al111": 2.647, "In15": 2.952}, "bond_angles_degrees": [92.9, 97.5, 104.7, 107.9, 114.9, 133.4]}, {"atom": "As8", "bonds_angstrom": {"H108": 1.507, "As7": 2.499, "Ga14": 2.585, "In11": 2.642}, "bond_angles_degrees": [96.9, 99.8, 106.3, 113.2, 116.8, 120.5]}], "end": [{"atom": "O248", "bonds_angstrom": {"H249": 0.965, "As8": 1.947, "Al233": 2.029}, "bond_angles_degrees": [105.4, 105.5, 126.8]}, {"atom": "H249", "bonds_angstrom": {"O248": 0.965}}, {"atom": "H250", "bonds_angstrom": {"As7": 1.512}}, {"atom": "As7", "bonds_angstrom": {"H250": 1.512, "Ga16": 2.477, "Al111": 2.613, "In15": 2.788}, "bond_angles_degrees": [90.9, 92.0, 99.4, 108.9, 113.7, 135.7]}, {"atom": "As8", "bonds_angstrom": {"H108": 1.498, "O248": 1.947, "Ga14": 2.517, "In11": 2.88}, "bond_angles_degrees": [93.7, 95.4, 108.7, 110.7, 118.0, 127.7]}]}, "near_atoms_in_HSE06_angstrom": {"start": {"H250": [0.62, 3.02, -0.68], "As7": [1.36, 1.63, 0.62], "H107": [-1.69, -0.25, 0.65], "O175": [-1.04, -1.23, -1.82], "Al142": [0.32, -0.54, -2.69], "O176": [0.17, 1.21, -2.58], "Ga16": [2.18, -0.2, 2.23], "Al111": [2.13, 1.34, -1.89], "O227": [2.03, -0.53, -2.27], "As2": [-2.78, -1.3, 0.44], "In15": [-1.1, 2.67, 1.88], "Al115": [-0.78, -2.97, -1.32], "Al152": [-1.28, 2.12, -3.02], "O248": [0.43, 3.87, -1.15], "H249": [-0.55, 3.85, -1.35], "O167": [2.32, 2.89, -2.81], "O160": [-1.75, 3.67, -2.26], "Al147": [1.5, -4.63, -1.92], "Al218": [-3.36, 3.89, -1.46], "Al233": [1.31, 4.44, -2.68], "As23": [0.37, 4.16, 3.47], "As8": [2.78, 3.65, 0.97], "In11": [4.85, 2.55, 2.18], "Al118": [5.36, 0.21, -1.64], "O205": [0.1, -5.79, -2.3], "O149": [0.67, 4.58, -4.36], "H108": [3.18, 3.84, -0.47], "Al144": [-1.68, -5.76, -2.47], "Ga14": [1.63, 5.74, 1.98], "O241": [2.6, 5.62, -2.26], "O197": [-3.39, 5.66, -1.84], "O183": [5.66, 1.36, -4.07]}, "top, those over 0.1 Å from the start": {"H250": [0.0, 0.0, 0.0], "As7": [0.84, 1.17, 0.46], "H107": [-1.79, -0.25, 0.62], "Ga16": [2.05, -0.22, 2.1], "Al111": [2.01, 1.33, -1.87], "O248": [1.55, 4.04, -0.55], "H249": [0.78, 4.35, -0.05], "O167": [2.2, 2.89, -2.8], "Al233": [1.32, 4.44, -2.49], "As23": [0.45, 4.27, 3.23], "As8": [3.16, 4.55, 0.58], "In11": [4.76, 2.63, 1.9], "Al118": [5.39, 0.36, -2.02], "O205": [0.11, -5.98, -1.99], "O149": [0.66, 4.64, -4.25], "H108": [3.84, 5.04, -0.64], "Al144": [-1.67, -5.94, -2.34], "Ga14": [1.72, 6.12, 2.0], "O241": [2.6, 5.7, -2.39], "O197": [-3.43, 5.59, -1.76], "O183": [5.66, 1.2, -3.85]}, "end, those over 0.1 Å from the start": {"H250": [0.0, 0.01, -0.01], "As7": [0.84, 1.18, 0.46], "H107": [-1.8, -0.26, 0.63], "O175": [-1.02, -1.33, -1.82], "Ga16": [2.04, -0.23, 2.1], "Al111": [2.01, 1.31, -1.87], "Al115": [-0.75, -3.07, -1.33], "O248": [1.47, 4.07, -0.53], "H249": [0.72, 4.52, -0.13], "O167": [2.21, 2.89, -2.78], "Al233": [1.33, 4.45, -2.52], "As23": [0.39, 4.25, 3.29], "As8": [2.99, 4.46, 0.62], "In11": [4.74, 2.59, 1.92], "Al118": [5.4, 0.36, -2.04], "O205": [0.12, -5.97, -2.01], "O149": [0.68, 4.64, -4.27], "H108": [3.77, 5.21, -0.42], "Al144": [-1.65, -5.94, -2.36], "Ga14": [1.69, 6.06, 2.06], "O241": [2.63, 5.68, -2.36], "O183": [5.67, 1.2, -3.85]}}, "other_routes_in_r²SCAN": ["Its top lies 0.73 eV under the given one's, and in it As7–As8 doesn't change as named and As8–O248 doesn't change as named."], "run_times": ["r²SCAN relaxation in our DFT code (247 atoms): 162 s on 16 vCPUs (AMD EPYC).", "r²SCAN single point with a search for lower states in our DFT code, 3 runs (247 to 250 atoms): 108 to 878 s each on 32 vCPUs (AMD EPYC, Intel Xeon).", "sketches of the reaction's routes from a model of springs: 4 s on 2 vCPUs (AMD EPYC).", "searches for saddles and their ends with a learned potential, and not DFT (250 atoms): 101 s on one shared H100.", "r²SCAN single point in our DFT code, 3 runs (250 atoms): 89 to 123 s each on 16 vCPUs (AMD EPYC, Intel Xeon).", "r²SCAN relaxation of a reaction's end in our DFT code, 6 runs (250 atoms): 245 to 656 s each on 16 vCPUs (AMD EPYC, Intel Xeon).", "r²SCAN elastic band in our DFT code, 2 runs (250 atoms): 1,711 to 2,152 s each on 32 vCPUs (AMD EPYC, AMD EPYC 9755).", "HSE06 relaxation in our DFT code (247 atoms): 280 s on 32 vCPUs (AMD EPYC).", "HSE06 single point with a search for lower states in our DFT code (247 atoms): 54 s on one H200.", "HSE06 relaxation of a reaction's end in our DFT code, 2 runs (250 atoms): 21 to 25 s each on one H100.", "HSE06 elastic band in our DFT code (250 atoms): 250 s on one H100.", "HSE06 single point with a search for lower states in our DFT code, 3 runs (250 atoms): 57 to 61 s each on one H100.", "HISS single point with a search for lower states in our DFT code, 3 runs (250 atoms): 68 to 100 s each on one H100.", "HISS single point with a search for lower states in our DFT code (247 atoms): 81 s on one H200.", "RPBE single point with a search for lower states in our DFT code, 3 runs (247 to 250 atoms): 78 to 198 s each on 32 vCPUs (AMD EPYC, Intel Xeon).", "r²SCAN+rVV10 single point with a search for lower states in our DFT code, 3 runs (247 to 250 atoms): 88 to 497 s each on 32 vCPUs (AMD EPYC, Intel Xeon).", "r²SCAN displacements of hydrogen in our DFT code, 2 runs (250 atoms): 424 to 425 s each on 16 vCPUs (AMD EPYC 9755, Intel Xeon)."]}